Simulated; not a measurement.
{"formula": "RbCa(CO3)F", "space_group": "P-62m", "property": "Bader charges", "method": {"name": "r²SCAN, with Bader's analysis of the density", "program": "our DFT code", "known_error": "In our tests on over 100 crystals, our DFT code's and VASP's mean charges of an element differed by 0.01 e in the median, and by about 0.3 e at most, in perchlorates, where our DFT code's match a calculation with all the electrons."}, "notes": ["A Bader charge is not an oxidation state: in a salt it's usually smaller, and in an alloy it also counts how the atoms share the space.", "Our own script averages the atoms' charges, and gives any maximum of the density on a bond between two like atoms of a non-metal or metalloid to those atoms.", "The remaining notes are on the crystal's structure and ground state.", "The gap in r²SCAN is typically 20 to 30% too narrow, by our tests."], "structure": {"cell": {"a": 9.163, "c": 4.433}, "sites": [["Rb", "3f", 0.2812, 0, 0], ["Ca", "3g", 0.6125, 0, 0.5], ["C", "1b", 0, 0, 0.5], ["C", "2d", "1/3", "2/3", 0.5], ["O", "3g", 0.8599, 0, 0.5], ["O", "6k", 0.2054, 0.516, 0.5], ["F", "3f", 0.6157, 0, 0]], "relaxed_in": "r²SCAN", "starting_structure": "a measured one from the Crystallography Open Database"}, "values": {"mean_charges_e": {"Rb": 0.89, "Ca": 1.65, "C": 2.34, "O": -1.34, "F": -0.85}, "mean_basin_volumes_Å3": {"Rb": 25.2, "Ca": 11.5, "C": 3.5, "O": 16.1, "F": 17.5}}, "ground_state": {"method": "r²SCAN", "program": "our DFT code", "energy_above_hull_meV_per_atom": 0, "magnetic_order": "none"}, "run_times": {"this_property": ["Our DFT code, r²SCAN single point with Bader charges (21 atoms, 144 k-points): 21 s on 4 vCPUs (AMD EPYC)."]}}